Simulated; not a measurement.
{"formula": "CuSe2", "space_group": "Pnnm", "property": "Bader charges", "method": {"name": "r²SCAN, with Bader's analysis of the density", "program": "our DFT code", "known_error": "In our tests on over 100 crystals, our DFT code's and VASP's mean charges of an element differed by 0.01 e in the median, and by about 0.3 e at most, in perchlorates, where our DFT code's match a calculation with all the electrons."}, "notes": ["A Bader charge is not an oxidation state: in a salt it's usually smaller, and in an alloy it also counts how the atoms share the space.", "Our own script averages the atoms' charges, and gives any maximum of the density on a bond between two like atoms of a non-metal or metalloid to those atoms.", "Electrons between the atoms, as in an electride, count as an atom's unless the density has a maximum there."], "structure": {"cell": {"a": 5.034, "b": 6.17, "c": 3.778}, "sites": [["Cu", "2a", 0, 0, 0], ["Se", "4g", 0.1851, 0.3854, 0]], "relaxed_in": "r²SCAN", "starting_structure": "a measured one from the Crystallography Open Database"}, "values": {"mean_charges_e": {"Cu": 0.53, "Se": -0.27}, "mean_basin_volumes_Å3": {"Cu": 12.1, "Se": 23.3}}, "ground_state": {"method": "r²SCAN", "program": "our DFT code", "energy_above_hull_meV_per_atom": 0, "magnetic_order": "none"}, "run_times": {"this_property": ["Our DFT code, r²SCAN single point with Bader charges (6 atoms, 756 k-points): 13 s on 4 vCPUs (AMD EPYC)."]}}